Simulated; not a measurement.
{"formula": "MgZn7O8", "space_group": "P3m1", "property": "barrier to an atom's migration", "of": {"atom": "O", "mechanism": "interstitial", "path": "the easiest"}, "method": {"name": "r²SCAN in a supercell, on paths from nudged elastic bands in the learned potential PET-MAD", "program": "The DFT code, with UPET 0.3.1 and ASE 3.30 for the paths", "known_error": "For insulators' own interstitials we have compared only four barriers with measurements, and plain r²SCAN was 0.2 to 0.4 eV too low for F in three fluorites, and 0.06 for Ag in AgBr; the highest of those barriers is about 1.0 eV."}, "notes": ["The barrier is the least energy, above the lowest form of one isolated interstitial, at which the hops that were found join into an endless path. The energy to make the interstitial, its binding to other defects, and zero-point motion are left out.", "The supercell has 48 atoms and repeats every 8.3 Å, with the crystal's lattice held. The supercell is neutral, but its interstitial may pass charge to the crystal's bands, and a real one may be charged.", "The potential's own figures, the hops' lengths, the neighbours at the saddle and the size corrections come from structures that the learned potential PET-MAD relaxed and DFT didn't. The potential was trained on r²SCAN.", "Each energy has its own size correction, for the strain between the defect and its periodic copies, which the potential finds in a cell of 192 atoms.", "The limiting hop is that of DFT's path, and needn't be the one that sets the potential's own barrier.", "For such a defect a potential can be much farther from DFT than for a simple ion in a salt.", "An element's sites are numbered in the order in which the structure lists them.", "The search follows a limited number of forms and hops, and can miss a lower path.", "Fixed settings of the search for hops, unless a run says otherwise: BFGS relaxes the defect's forms to 0.015 eV/Å or for 150 steps, whichever comes first. Each hop is first relaxed halfway along, in up to 5 of the roomiest ways past the atoms in between. Only hops that may bear on a barrier, and a few more, get a band, by one of those ways. Another way gets one only if its middle lies below that band's top, so a lower way can be missed. A band starts with 5 to 9 images between its ends, and has springs of 1 eV/Å² and the improved tangent. FIRE moves it to 0.3 eV/Å or for 25 steps, and then, with its top image climbing and looser limits for the others, to 0.04 eV/Å or for 80 steps. A band that passes a resting place is split there. A top image that hasn't settled is then moved on its own, by BFGS. A hop is given up if its ends relax to other places, if over 0.12 eV/Å is left on its top image, or if an atom jumps over 2.2 Å between images. In a larger cell BFGS relaxes each form and saddle to 0.01 eV/Å or for 110 steps, with a saddle kept from moving along its unstable mode, or along its band if none is found. It counts as lost there if its fastest atom's distance to one of its 4 nearest neighbours changes by over 0.3 Å. Any band still running 120 minutes into the search is stopped, and so is any relaxation at 180 minutes.", "Fixed settings of the denser bands in PET-MAD: up to 12 hops that still have no saddle, and may decide the easiest path or the barrier that was asked for, get such bands from two starts, and keep the lower. Those have 7 to 35 images between their ends, whatever number the run has set, and springs of 5 eV/Å². FIRE moves them whole for up to 250 steps, and only then do their top images climb, by BFGS. They are given up 220 minutes into the search, and in this potential the search's other two limits on time are 180 minutes longer than usual.", "Fixed settings of DFT's correction of a hop: it takes up to 10 quasi-Newton steps, which start from the potential's force constants and move no atom over 0.2 Å. They end once the next is predicted to change the energy by under 0.02 eV, or 0.06 after the last that is allowed, and that change is added. A saddle whose first forces reach 0.15 eV/Å (rms) is also tested by a step off it, if any step is left.", "The remaining notes are on the crystal's structure and ground state.", "The gap of an oxide of Zn, Cd, In or tetravalent Sn in r²SCAN is often half the real one."], "structure": {"cell": {"a": 6.478, "c": 5.199}, "sites": [["Mg", "1a", 0, 0, 0], ["Zn", "1b", "1/3", "2/3", 0.4987], ["Zn", "3d", 0.5007, 0.4993, 0.998], ["Zn", "3d", 0.8332, 0.1668, 0.5005], ["O", "1a", 0, 0, 0.3792], ["O", "1b", "1/3", "2/3", 0.8799], ["O", "3d", 0.5001, 0.4999, 0.3796], ["O", "3d", 0.8342, 0.1658, 0.8809]], "relaxed_in": "r²SCAN", "starting_structure": "a calculated one from the Materials Project"}, "values": {"barrier_eV": 1.2, "path_crosses_the_crystal": "in the ab plane", "hops_calculated_in_DFT": [{"between": "form D and form C", "atoms_move_by_Å": [2.55, 0.91], "saddle_above_the_lowest_form_eV": 1.1}, {"between": "form D and form C", "atoms_move_by_Å": [2.53, 0.91], "saddle_above_the_lowest_form_eV": 1.1}, {"between": "form A and form C", "atoms_move_in_step": false, "atoms_move_by_Å": [2.5, 2.36, 0.81], "saddle_above_the_lowest_form_eV": 1.2}, {"between": "form B and form B", "atoms_move_in_step": false, "atoms_move_by_Å": [2.51, 2.5, 0.82, 0.81], "saddle_above_the_lowest_form_eV": 1.21}, {"between": "form D and form C", "atoms_move_in_step": false, "atoms_move_by_Å": [2.94, 2.36], "saddle_above_the_lowest_form_eV": 1.21}, {"between": "form C and form C", "atoms_move_in_step": false, "atoms_move_by_Å": [2.36, 2.36], "saddle_above_the_lowest_form_eV": 1.21}, {"between": "form A and form A", "atoms_move_in_step": false, "atoms_move_by_Å": [2.51, 2.5, 0.82, 0.81], "saddle_above_the_lowest_form_eV": 1.21}, {"between": "form A and form A", "atoms_move_in_step": false, "atoms_move_by_Å": [2.69, 2.5, 0.81, 0.81], "saddle_above_the_lowest_form_eV": 1.22}, {"between": "form B and form B", "atoms_move_in_step": false, "atoms_move_by_Å": [2.5, 2.5, 0.81, 0.81], "saddle_above_the_lowest_form_eV": 1.25}, {"between": "form B and form B", "atoms_move_in_step": false, "atoms_move_by_Å": [2.51, 2.5, 0.82, 0.81], "saddle_above_the_lowest_form_eV": 1.25}, {"between": "form D and form C", "atoms_move_by_Å": [2.6, 0.84], "saddle_above_the_lowest_form_eV": 1.36}, {"between": "form B and form C", "atoms_move_by_Å": [2.86, 2.36, 0.81], "saddle_above_the_lowest_form_eV": 1.38}], "energy_above_the_lowest_form_eV": {"form A": 0.0, "form D": 0.02, "form B": 0.04, "form C": 0.06}, "neighbours_of_the_atom_that_moves_fastest_at_the_saddle": {"at_the_limiting_saddle": "2 Zn at 1.85 to 2.08 Å and 1 Mg at 2.29 Å", "nearest_other_atom_there": "O at 1.91 Å", "nearest_Zn_there_had_they_not_moved": "1.34 to 2.00 Å", "nearest_Zn_when_it_is_on_its_lattice_site": "4 at 1.97 Å"}, "size_correction_in_the_barrier_eV": 0.0, "by_the_learned_potential_alone": {"barrier_eV": 1.26, "energies_along_the_limiting_hop_without_size_correction_eV": [0.0, 0.49, 1.28, 0.39, 0.19, 0.41, 1.28, 0.49, 0.05]}}, "ground_state": {"method": "r²SCAN", "program": "dft", "energy_above_hull_meV_per_atom": 12, "magnetic_order": "none"}, "notes_on_the_results": {"notes": ["As the potential relaxes it, without DFT, the interstitial can rest in several forms. Form A is a pair of O atoms 1.51 Å apart, in place of one on a site of O1. Form B, which is 0.03 eV higher, is a pair of O atoms 1.51 Å apart, in place of one on a site of O4. Form C, which is 0.05 eV higher, is at (0.32, 0.09, 0.03), with 1 Zn at 1.91 Å, 1 Mg at 1.97 Å and 1 O at 1.49 Å. Form D, which is 0.05 eV higher, is at (0.04, 0.08, 0.51), with 2 Zn at 1.96 Å and 1 O at 1.47 Å.", "The path passes a resting place that DFT didn't calculate, and that the potential, on a structure that it alone relaxed, puts within 0.19 eV of the lowest form. If DFT had it lower than that form, the barrier would be higher by the difference. For the lowest interstitial, the limiting saddle, the other forms and 10 of the other saddles, DFT's energy is that of a structure which the potential relaxed and DFT didn't, since DFT's forces on it were already small. The path that was followed crosses the crystal in the ab plane. With other hops, which only the potential followed here and puts no higher than the limiting one, a path crosses the crystal in all three directions.", "In the potential, and before any correction for the cell's size, the limiting hop has a resting place on the way, 1.09 eV below the saddle.", "The interstitial and the saddle were both started with a spin, and ended with none.", "On the potential's interstitial and saddle, r²SCAN found forces of 0.04 eV/Å (rms), for which the change from relaxing, under 0.02 eV, was only estimated.", "Of 40 candidate hops, the potential has a finished band for 34. The search dropped 3 of the 40 beforehand, for lying over about 5 eV halfway or for sliding to another resting place. With no correction for the cell's size, it has the limiting hop's top at 1.28 eV. The lowest hops that this calculation left to the potential are one from form A to form A, of 1.22 Å along a, with its top at 0.11 eV; one from form B to form C, in which 2 atoms move, but not in step, by 1.02 and 0.81 Å, at 0.14 eV; one from form A to form D, in which 2 atoms move together, by 0.91 and 0.82 Å, at 0.14 eV. Those with no finished band include one from form A to form B, in which 3 atoms move, by 2.91, 0.82 and 0.82 Å, whose roughly relaxed middle lies at 1.55 eV.", "No barrier is given for all three directions, since one candidate hop's saddle wasn't reached or wasn't sought, and the learned potential's rough energy halfway along it, 0.81 eV in this supercell, leaves open that this hop gives a lower path, once 0.05 eV is allowed for that energy's error.", "In the supercell the potential has 1.26 eV for the saddle that limits its own easiest path, and on the same structures, with no atom moved, a second potential, PET-OMat, has 1.00 eV."]}, "run_times": {"this_property": ["The learned potential PET-MAD, relaxations and nudged elastic bands for an interstitial's hops, then single points of the smaller cell in PET-OMat (49 atoms, at least 34 paths, minima and saddles relaxed again with 193 atoms): 3.7 h on 16 vCPUs (Intel Xeon).", "The learned potential PET-MAD, finite-difference Hessian to precondition DFT's steps, 16 runs (49 atoms): 36 to 43 s each on 4 vCPUs (AMD EPYC), summing to 11 min.", "r²SCAN single point, 17 runs (49 atoms, 1 k-point, spin-polarised): 16 to 23 s each on 4 vCPUs (AMD EPYC), summing to 5.5 min.", "Together these used 60 vCPU-hours."]}}